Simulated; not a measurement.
{"formula": "Sr2RuNbO6", "space_group": "P4/mmm", "property": "relaxed structure and formation energy", "method": {"name": "r²SCAN", "program": "dft", "known_error": "On oxides and halides in our tests, it missed measured formation enthalpies by 0.07 eV per atom and volumes by 1% on average. Its competing phases and elements may have used any of our builds. Put on one zero, their energies agreed within 0.13 meV per atom in nine of ten, but about one magnetic run in fifty ended in another state."}, "notes": ["A learned potential took the relaxation's first steps, and DFT finished it. No distortion of lower symmetry was looked for, except any that an order of spins or orbitals brings, so the crystal may be unstable against one.", "The hull is built from a list of measured and predicted phases of these elements, in the same method. Most of those were relaxed by a learned potential and then loosely by DFT, which in a few left the potential's cell as it was.", "In our tests the cohesive energies of 22 transition metals missed by 0.4 eV per atom on average, and a compound carries its elements' errors in proportion.", "The states at the Fermi level are averaged over about 0.1 eV.", "A label such as O1 counts that element's sites, in the structure's order.", "The formation energy is relative to fcc Sr (ferromagnetic in r²SCAN, unlike the real metal; the moments lower that metal by about 8 meV per Sr atom), hcp Ru, bcc Nb and O₂ molecules.", "Our list of phases has no other structure of this formula, so none was compared.", "Without a U, r²SCAN can turn an insulating oxide or halide with moments into a metal.", "The calculation leaves out spin–orbit coupling, which is strong on Ru, and can change or remove the moments, and with them the order and any gap.", "r²SCAN can give a metal moments that are too large, or that the real one lacks, and can choose the wrong order."], "caution": "Some of these results are doubtful; see the notes after them.", "structure": {"cell": {"a": 4.001, "c": 7.935}, "sites": [["Sr", "2g", 0, 0, 0.227], ["Ru", "1c", 0.5, 0.5, 0], ["Nb", "1d", 0.5, 0.5, 0.5], ["O", "2e", 0, 0.5, 0.5], ["O", "2f", 0, 0.5, 0], ["O", "2h", 0.5, 0.5, 0.2549]], "relaxed_in": "r²SCAN", "before_relaxation": {"source": "a calculated one from the Alexandria database", "space_group": "P4/mmm", "cell": {"a": 4.057, "c": 8.016}, "sites": [["Sr", "2g", 0, 0, 0.2255], ["Ru", "1c", 0.5, 0.5, 0], ["Nb", "1d", 0.5, 0.5, 0.5], ["O", "2e", 0, 0.5, 0.5], ["O", "2f", 0, 0.5, 0], ["O", "2h", 0.5, 0.5, 0.2534]]}}, "values": {"formation_energy_eV_per_atom": -2.655, "energy_above_hull_meV_per_atom": 44, "cohesive_energy_eV_per_atom": 5.99, "band_gap_eV": 0.0, "states_at_fermi_level_per_eV_per_atom": 0.17, "unenhanced_sommerfeld_coefficient_mJ_per_K2_per_mol_of_atoms": 0.4, "density_g_per_cm3": 6.08, "volume_Å3_per_atom": 12.7, "magnetic_order": "ferromagnetic", "kind_of_order_is_decided_in_this_method": false, "net_moment_μB_per_formula_unit": 1.16, "dimensions_of_bonding": 3, "is_polar": false, "nearest_neighbours_Å": {"Nb–O": 1.94, "Ru–O": 2.0, "Sr–O": 2.69}, "neighbours": {"Sr": "12 O (4 at 2.69, 4 at 2.84 and 4 at 2.95 Å) [SrO₁₂ cuboctahedron]", "Ru": "6 O (4 at 2.00 and 2 at 2.02 Å) [RuO₆ octahedron]", "Nb": "6 O (2 at 1.94 and 4 at 2.00 Å) [NbO₆ octahedron]", "O1": "2 Nb at 2.00 Å (180° apart) and 4 Sr at 2.95 Å", "O2": "2 Ru at 2.00 Å (180° apart) and 4 Sr at 2.69 Å", "O3": "1 Nb at 1.94 Å, 1 Ru at 2.02 Å (Nb–O–Ru 180°) and 4 Sr at 2.84 Å"}, "shortest_distances_of_other_pairs_Å": {"Sr–Ru": 3.35, "Sr–Nb": 3.56, "Sr–Sr": 3.6, "Ru–Nb": 3.97}, "lowest_mixture_of_other_formulas": [{"formula": "Sr5Nb4O15", "space_group": "P-3c1", "share_of_atoms": 0.6, "formation_energy_eV_per_atom": -3.215, "structure_is_from": "the Materials Project"}, {"formula": "SrRuO3", "space_group": "Pnma", "share_of_atoms": 0.375, "formation_energy_eV_per_atom": -2.052, "structure_is_from": "the Materials Project"}, {"formula": "Ru", "share_of_atoms": 0.025}], "energy_above_that_mixture_meV_per_atom": 44}, "notes_on_the_results": {"notes": ["Another state ties with parallel spins, which are shown by convention.", "Through its 12 O, Sr shares faces with 6 Sr, 4 Ru and 4 Nb, and corners with 12 Sr. Through its 6 O, Ru shares faces with 8 Sr, and corners with 4 Ru (Ru–O–Ru 180°) and 2 Nb. Through its 6 O, Nb shares faces with 8 Sr, and corners with 2 Ru and 4 Nb (Nb–O–Nb 180°).", "The magnetic order is undecided, since the lowest states are too close to rank with confidence."]}, "run_times": {"relaxation_and_ground_state": ["The learned potential PET-MAD, first guess at the structure, which DFT may not use (10 atoms): 11 s on 4 vCPUs (AMD EPYC).", "r²SCAN single point, 10 runs: from 9 s (10 atoms, 192 k-points, light settings) to 47 s (20 atoms, 128 k-points, spin-polarised, light settings) on 4 vCPUs (Intel Xeon), summing to 3.6 min.", "r²SCAN single point, 5 runs (spin-polarised): from 11 s (20 atoms, 96 k-points, light settings) to 72 s (40 atoms, 48 k-points, light settings) on 16 vCPUs (Intel Xeon), summing to 2.2 min.", "r²SCAN relaxation (10 atoms, 294 k-points, spin-polarised, 5 steps): 10 s on 16 vCPUs (Intel Xeon).", "r²SCAN single point with band energies (10 atoms, 648 k-points, bands at 160 k-points, spin-polarised): 15 s on 16 vCPUs (Intel Xeon).", "Together these used 57 vCPU-minutes."]}}